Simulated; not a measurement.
{"formula": "Cu2MoS4", "space_group": "I-42m", "property": "effective masses", "method": {"name": "r²SCAN+rVV10 without spin–orbit coupling or phonons, as the bare bands' conductivity masses, averaged over each edge's carriers at 300 K", "program": "The DFT code and BoltzTraP2 26.3.1", "known_error": "In our tests against HSE06 with spin–orbit coupling, r²SCAN's mean masses were 8% off for the electrons of 12 semiconductors and 13% off for the holes of nine, which were mostly too light."}, "notes": ["A carrier's mass is the harmonic mean over directions.", "The distance to the next band is the least at one k-point, among the states within 0.1 eV of the edge.", "Coordinates of k are in the reciprocal axes of the conventional cell.", "The remaining notes are on the crystal's structure and ground state.", "r²SCAN+rVV10 puts Cu's and Ag's filled d levels too high, so such a compound's gap is typically 0.6 to 1.1 eV too narrow, and can close."], "structure": {"cell": {"a": 5.367, "c": 10.085}, "sites": [["Cu", "4c", 0, 0.5, 0], ["Mo", "2a", 0, 0, 0], ["S", "8i", 0.24, 0.24, 0.1277]], "relaxed_in": "r²SCAN+rVV10", "starting_structure": "a calculated one, made by putting other elements into a structure from the Materials Project or the Crystallography Open Database and relaxing it with the learned potential PET-OMat"}, "values": {"electron_mass_mₑ": 1.6, "electron_masses_by_direction_mₑ": {"in the ab plane": 1.1, "along c": 7.4}, "electron_density_of_states_mass_mₑ": 1.9, "effective_density_of_conduction_states_at_300_K_per_cm3": 6.3e+19, "conduction_bottom_at": "zone-boundary point k = (0, 0, 1)", "distance_to_the_next_conduction_band_eV": 0.06, "hole_mass_mₑ": 1.2, "hole_masses_by_direction_mₑ": {"in the ab plane": 1.1, "along c": 1.3}, "hole_density_of_states_mass_mₑ": 1.8, "effective_density_of_valence_states_at_300_K_per_cm3": 6.2e+19, "valence_top_at": "zone-boundary point k = (0.5, 0.5, 0)", "distance_to_the_next_valence_band_eV": 0.0}, "ground_state": {"method": "r²SCAN+rVV10", "program": "dft", "energy_above_hull_meV_per_atom": 69, "magnetic_order": "none"}, "run_times": {"this_property": ["r²SCAN+rVV10 single point with band energies, 2 runs (7 atoms, 75 k-points): 7 s (bands at 7 k-points) and 11 s (bands at 46 k-points) on 4 vCPUs (AMD EPYC).", "r²SCAN+rVV10 single point with band energies, 4 runs (7 atoms, 75 k-points): from 9 s (bands at 178 k-points) to 12 s (bands at 242 k-points) on 16 vCPUs (AMD EPYC), summing to 40 s.", "BoltzTraP2, band interpolation and Boltzmann transport (7 atoms, 5 bands, 433 irreducible k-points): 21 s on 4 vCPUs (AMD EPYC).", "Together these used 13 vCPU-minutes."]}}